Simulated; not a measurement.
{"formula": "BiCuO2", "space_group": "C2/m", "property": "infrared spectrum", "method": {"name": "r²SCAN, from the harmonic vibrations at Γ and the Born charges", "program": "dft", "known_error": "In our tests of r²SCAN on 200 measured infrared and Raman lines of 41 crystals, half of the frequencies were within 1.6% and nine in ten within 7%, soft ones worst, but no intensity was compared with a measurement."}, "notes": ["By symmetry, the optical modes are 6Ag + 3Bg, seen in Raman spectra alone; and 4Au + 8Bu, seen in infrared spectra alone.", "Only a few kinds of bond are examined in naming a mode's motion, so it may also stretch others.", "The lines are at their harmonic, transverse frequencies. Stability away from Γ wasn't calculated. Intensities are areas, averaged over directions and for a mole of the formula as it's written. A relative one has the largest as 100, and is null where symmetry forbids the line. Brackets give the direction of the field that is absorbed. Only the main shares of the kinetic energy are given.", "The values leave out spin–orbit coupling.", "The remaining notes are on the crystal's structure and ground state.", "r²SCAN binds monovalent Cu in oxides too weakly against divalent Cu and the metal, by about 0.1 eV for each Cu atom in our test against measurement. So it makes Cu₂O unstable against CuO and Cu, though the real one is stable.", "r²SCAN puts Cu's and Ag's filled d levels too high, so such a compound's gap is typically 0.8 to 1.5 eV too narrow, and can close.", "With spin–orbit coupling a gap in r²SCAN is usually too narrow, so it needn't be nearer the real one than the gap without."], "caution": "The crystal's structure or ground state is in some doubt; see the notes after the results.", "structure": {"cell": {"a": 11.408, "b": 3.594, "c": 6.799, "beta": 99.35}, "sites": [["Bi", "4i", 0.2442, 0, 0.7363], ["Cu", "2a", 0, 0, 0], ["Cu", "2d", 0, 0.5, 0.5], ["O", "4i", 0.1515, 0, 0.1294], ["O", "4i", 0.3415, 0, 0.4897]], "relaxed_in": "r²SCAN", "starting_structure": "a calculated one from the Alexandria database"}, "values": {"infrared_active_lines": 12, "strongest_line_cm-1": 229, "its_intensity_km_per_mol": 586, "total_intensity_km_per_mol": 2357, "highest_polar_longitudinal_frequency_cm-1": 706, "lines": [{"frequency_cm-1": 52, "symmetry": "Bg", "relative_intensity": null, "raman_active": true, "kinetic_energy": "Bi 99%"}, {"frequency_cm-1": 70, "symmetry": "Au (∥ b)", "relative_intensity": 41, "raman_active": false, "kinetic_energy": "Cu 61%, Bi 29%", "motion": "shifts CuO₂ groups"}, {"frequency_cm-1": 76, "symmetry": "Bu (⊥ b)", "relative_intensity": 8, "raman_active": false, "kinetic_energy": "Cu 76%", "motion": "shifts CuO₂ groups"}, {"frequency_cm-1": 80, "symmetry": "Ag", "relative_intensity": null, "raman_active": true, "kinetic_energy": "Bi 89%"}, {"frequency_cm-1": 104, "symmetry": "Au (∥ b)", "relative_intensity": 4, "raman_active": false, "kinetic_energy": "Cu 97%", "motion": "shifts CuO₂ groups"}, {"frequency_cm-1": 105, "symmetry": "Bu (⊥ b)", "relative_intensity": 7, "raman_active": false, "kinetic_energy": "Cu 85%", "motion": "shifts CuO₂ groups"}, {"frequency_cm-1": 131, "symmetry": "Ag", "relative_intensity": null, "raman_active": true, "kinetic_energy": "Bi 54%, O 46%"}, {"frequency_cm-1": 181, "symmetry": "Bu (⊥ b)", "relative_intensity": 3, "raman_active": false, "kinetic_energy": "Cu 59%, O 36%", "motion": "shifts CuO₂ groups"}, {"frequency_cm-1": 193, "symmetry": "Ag", "relative_intensity": null, "raman_active": true, "kinetic_energy": "Bi 56%, O 44%"}, {"frequency_cm-1": 215, "symmetry": "Bu (⊥ b)", "relative_intensity": 33, "raman_active": false, "kinetic_energy": "O 49%, Cu 45%"}, {"frequency_cm-1": 229, "symmetry": "Au (∥ b)", "relative_intensity": 100, "raman_active": false, "kinetic_energy": "O 80%, Cu 19%", "motion": "bends CuO₂ groups"}, {"frequency_cm-1": 231, "symmetry": "Bg", "relative_intensity": null, "raman_active": true, "kinetic_energy": "O 100%", "motion": "turns CuO₂ groups"}, {"frequency_cm-1": 232, "symmetry": "Bu (⊥ b)", "relative_intensity": 13, "raman_active": false, "kinetic_energy": "Cu 40%, O 36%, Bi 23%"}, {"frequency_cm-1": 334, "symmetry": "Bg", "relative_intensity": null, "raman_active": true, "kinetic_energy": "O 99%", "motion": "turns CuO₂ groups"}, {"frequency_cm-1": 343, "symmetry": "Ag", "relative_intensity": null, "raman_active": true, "kinetic_energy": "O 99%", "motion": "turns CuO₂ groups"}, {"frequency_cm-1": 367, "symmetry": "Au (∥ b)", "relative_intensity": 30, "raman_active": false, "kinetic_energy": "O 97%", "motion": "bends CuO₂ groups"}, {"frequency_cm-1": 429, "symmetry": "Bu (⊥ b)", "relative_intensity": 70, "raman_active": false, "kinetic_energy": "O 89%", "motion": "bends CuO₂ groups"}, {"frequency_cm-1": 618, "symmetry": "Ag", "relative_intensity": null, "raman_active": true, "kinetic_energy": "O 99%", "motion": "stretches Cu–O symmetrically"}, {"frequency_cm-1": 647, "symmetry": "Bu (⊥ b)", "relative_intensity": 25, "raman_active": false, "kinetic_energy": "O 75%, Cu 25%", "motion": "stretches Cu–O antisymmetrically"}, {"frequency_cm-1": 657, "symmetry": "Ag", "relative_intensity": null, "raman_active": true, "kinetic_energy": "O 100%", "motion": "stretches Cu–O symmetrically"}, {"frequency_cm-1": 662, "symmetry": "Bu (⊥ b)", "relative_intensity": 70, "raman_active": false, "kinetic_energy": "O 80%, Cu 19%", "motion": "stretches Cu–O antisymmetrically"}]}, "ground_state": {"method": "r²SCAN", "program": "dft", "energy_above_hull_meV_per_atom": 100, "magnetic_order": "none"}, "notes_on_the_results": {"notes": ["The Born charges, as means over directions and each element's atoms, are 4.24 for Bi, 0.36 for Cu and −2.30 for O. A line's dipole needn't follow from the mean Born charges, since their principal values run from 2.67 to 5.52 for Bi, from −0.40 to 1.61 for Cu and from −3.02 to −1.31 for O.", "The remaining notes are on the crystal's structure and ground state.", "Another structure of this formula, one from the Materials Project in space group P2_1/m, lies 51 meV per atom below the crystal."]}, "run_times": {"this_property": ["r²SCAN DFPT Γ-point phonons, permittivity and Born charges with their ground state (8 atoms, 120 k-points, further k-points of its own for the field's response): 37 s on 16 vCPUs (AMD EPYC)."]}}